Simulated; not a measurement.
{"formula": "LiSr2BiS4", "space_group": "Imma", "property": "refractive index and optical absorption", "method": {"name": "r²SCAN with spin–orbit coupling, by independent particles, with the shift that would give HSE06's gap without the coupling, and without excitons, local fields or phonons", "program": "dft", "known_error": "In our tests it missed 15 measured gaps of compounds of Tl, Pb or Bi by 0.4 eV on average, mostly too low, and eight refractive indices were 4% too high."}, "notes": ["Each transition is smeared by 0.1 eV, which limits how well an onset is placed.", "The remaining notes are on the crystal's structure and ground state.", "Without spin–orbit coupling, the gap in r²SCAN of a compound of Pb, Bi or Po can be far wider than the real one, as it is in PbTe and Bi₂Te₃.", "With spin–orbit coupling a gap in r²SCAN is usually too narrow, so it needn't be nearer the real one than the gap without."], "values": {"refractive_index_at_long_wavelengths": 2.59, "electronic_permittivity": 6.71, "refractive_index_at_589_nm": 2.99, "refractive_index_at_589_nm_by_polarisation": {"along a": 2.97, "along b": 2.83, "along c": 3.15}, "birefringence_at_long_wavelengths": 0.135, "birefringence_at_589_nm": 0.316, "abbe_number": null, "onset_of_direct_absorption_at_1_per_μm_eV": 2.19, "onset_above_band_gap_eV": 0.03, "onset_of_direct_absorption_at_10_per_μm_eV": 2.54, "direct_absorption_at_589_nm_per_μm": 0, "efficiency_of_an_ideal_solar_cell_0.5_μm_thick_by_direct_absorption_percent": 18.4}, "structure": {"cell": {"a": 8.196, "b": 8.358, "c": 11.539}, "sites": [["Li", "4a", 0, 0, 0], ["Sr", "4b", 0, 0, 0.5], ["Sr", "4c", 0.25, 0.25, 0.25], ["Bi", "4d", 0.25, 0.25, 0.75], ["S", "8h", 0, 0.0106, 0.758], ["S", "8i", 0.2425, 0.25, 0.9943]], "relaxed_in": "r²SCAN", "starting_structure": "a calculated one from the Alexandria database"}, "ground_state": {"method": "r²SCAN", "program": "dft", "energy_above_hull_meV_per_atom": 54, "magnetic_order": "none"}, "notes_on_the_results": {"notes": ["Every transition is moved up by 0.35 eV, which without the coupling would make the least direct gap 2.72 eV, as in HSE06. The coupling narrows r²SCAN's least direct gap by 0.57 eV, to 1.80 eV, which the shift makes 2.15 eV. The band gap is taken as 2.15 eV too, since the change in r²SCAN's would leave the one in HSE06 at 2.17 eV, above that direct gap.", "The polarisations' onsets lie close together: their spread, from where one reaches 1 per μm to where all do, is 0.08 eV.", "Up to 9 eV, the mean ε₂, smoothed by 0.1 eV, has peaks of 9.1 at 5.2 eV and 5.2 at 7.9 eV.", "The mean index rises by 0.4434 from 656 to 486 nm, for an Abbe number of 4.5, which doesn't count, since the crystal absorbs at or near those wavelengths.", "Sunlight (AM1.5G) offers 11.5 mA/cm² above the band gap of 2.15 eV, of which a film 500 nm thick on a mirror, with no reflection at its front, absorbs 10.8. With only the radiative loss of a perfect absorber with that gap, a film's efficiency would be 18.4%.", "Without the coupling, by the same functional and shift, absorption would reach 1 per μm at 2.81 eV, which is 0.11 eV above its band gap of 2.70 eV; the index at 589 nm would be 2.72; a film's efficiency would be 6.8%."]}, "run_times": {"this_property": ["r²SCAN single point, 2 runs (16 atoms): 13 s (3×3×3 k-mesh) and 44 s (5×5×5 k-mesh) on 4 vCPUs (Intel Xeon).", "HSE06 single point with band energies (16 atoms, 3×3×3 k-mesh, bands at 7 k-points): 32 s on 16 vCPUs (Intel Xeon).", "r²SCAN+SOC single point with band energies (16 atoms, 3×3×3 k-mesh, with a search for the band edges over many further k-points): 21 s on 16 vCPUs (Intel Xeon).", "r²SCAN+SOC single point with independent-particle optics (16 atoms, 48 k-points, 1,296-point k-mesh for the optics, 310 bands): 12 min on 16 vCPUs (Intel Xeon).", "r²SCAN single point with independent-particle optics (16 atoms, 48 k-points, 1,296-point k-mesh for the optics, 155 bands): 2.0 min on 16 vCPUs (Intel Xeon).", "r²SCAN single point with independent-particle optics (16 atoms, 48 k-points, 155 bands, k·p interpolation between the k-points): 2.1 min on 4 vCPUs (Intel Xeon).", "Together these used 4.1 vCPU-hours."]}}